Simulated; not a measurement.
{"formula": "CaCrTeO6", "space_group": "P-31c", "property": "surface energy and band edges", "of": {"face": "(0 0 0 1)", "termination": "half a plane of Ca, with 3 O at 1.45 Å beneath it as cut"}, "method": {"name": "r²SCAN on a slab, with HSE06 for the band edges that are marked so", "program": "dft", "known_error": "Magnets with a gap are untested, and on ten faces of other crystals ionisation energies were on average 0.8 eV too low in r²SCAN and 0.4 eV off in HSE06, and up to 1.7 and 1.1 too low."}, "notes": ["The slab was started in the crystal's magnetic order, and no other was tried at the face.", "The band edges are the crystal's own, and leave out the face's states in the gap.", "The moments are sizes, for each element's outermost atoms, however deep those lie. Each is within a sphere whose radius is about 0.4 of its atom's shortest bond, so a change in that bond at the face changes the value by that alone.", "The cut leaves half of one plane on each side, and a face that ends in a whole plane can have very different values.", "The cut breaks 13.4 Ca–O (2.38 to 2.42 Å) bonds per nm², for the two new faces together.", "The slab's atoms weren't shaken in DFT, so any distortion that orders the orbitals at the face may have been missed. In our tests with a U on six faces whose ions have a choice of orbitals, shaking lowered two surface energies, by 12 and 23%.", "The slab is bare and stoichiometric. A learned potential (PET-OMat) chose its cut and starting positions, from which r²SCAN relaxed it, with its middle held. A reconstruction may have been missed.", "The values leave out spin–orbit coupling.", "The remaining notes are on the crystal's structure and ground state.", "r²SCAN can choose the wrong magnetic order, or give one to a crystal that really has none."], "caution": "The crystal's structure or ground state is in some doubt; see the notes after the results.", "values": {"surface_energy_J_per_m2": 0.87, "ionisation_energy_eV": 4.6, "electron_affinity_eV": 3.72, "ionisation_energy_hse06_eV": 5.98, "electron_affinity_hse06_eV": 3.17, "gap_at_face_eV": 0.56, "filled_surface_states_above_valence_top_eV": 0.32, "tensile_surface_stress_averaged_over_directions_N_per_m": -1.6, "outer_atoms_move_out_from_slab_middle_A": {"Ca": -0.54}, "moment_within_spheres_of_topmost_atoms_μB": {"Cr": 1.61}, "their_moment_within_spheres_in_the_crystal_μB": {"Cr": 1.64}}, "structure": {"cell": {"a": 5.083, "c": 10.082}, "sites": [["Ca", "2b", 0, 0, 0], ["Cr", "2c", "1/3", "2/3", 0.25], ["Te", "2d", "2/3", "1/3", 0.25], ["O", "12i", -0.0021, 0.373, 0.6444]], "relaxed_in": "r²SCAN", "starting_structure": "a calculated one from the Alexandria database", "slab": {"atoms": 108, "thickness_A": 30.2, "surface_cell": {"a": 5.05, "b": 8.86, "gamma": 88.8}}}, "ground_state": {"method": "r²SCAN", "program": "dft", "energy_above_hull_meV_per_atom": 17, "magnetic_order": "antiferromagnetic"}, "notes_on_the_results": {"notes": ["Another cut of this face gives 0.87 J/m².", "The remaining notes are on the crystal's structure and ground state.", "In its magnetic order, a distortion strains the crystal by up to 1.7% and shifts atoms by up to 0.06 Å, which is averaged out in the structure that is given.", "Without a U, the gap in r²SCAN of a compound with moments on an open d shell can be several times too narrow."]}, "run_times": {"this_property": ["The learned potential PET-OMat, first guess at the structure, which DFT may not use (36 atoms): 9 s on 4 vCPUs (Intel Xeon).", "The learned potential PET-OMat, screening and relaxations of candidate slabs, 5 runs: from 11 s (at most 96 atoms) to 13 min (at most 200 atoms, 9 faces) on 16 vCPUs (AMD EPYC), summing to 22 min.", "r²SCAN relaxation in a fixed cell, 10 runs (spin-polarised, cell with vacuum): from 82 s (72 atoms, 15 k-points, 7 steps) to 9.6 min (144 atoms, 12 k-points, 6 steps) on 16 vCPUs (AMD EPYC), summing to 51 min.", "r²SCAN relaxation in a fixed cell (216 atoms, 12 k-points, spin-polarised, cell with vacuum, 8 steps): 13 min on 32 vCPUs (AMD EPYC).", "r²SCAN single point, 16 runs (spin-polarised): from 30 s (36 atoms, 72 k-points) to 12 min (144 atoms, 30 k-points, cell with vacuum) on 16 vCPUs (AMD EPYC), summing to 52 min.", "r²SCAN single point (216 atoms, 30 k-points, spin-polarised, cell with vacuum): 17 min on 32 vCPUs (AMD EPYC).", "r²SCAN single point with band energies (216 atoms, 30 k-points, bands at 14 k-points, spin-polarised, cell with vacuum): 26 min on 32 vCPUs (Intel Xeon).", "r²SCAN single point with band energies, 6 runs (spin-polarised): from 13 s (36 atoms, 16 k-points, bands at 1 k-point) to 10 min (180 atoms, 9 k-points, bands at 14 k-points, cell with vacuum) on 16 vCPUs (AMD EPYC), summing to 36 min.", "HSE06 single point with band energies (36 atoms, 16 k-points, bands at 2 k-points, spin-polarised): 90 s on 16 vCPUs (AMD EPYC).", "HSE06 single point, 4 runs (spin-polarised, cell with vacuum): from 8.4 min (72 atoms, 8 k-points) to 12 min (108 atoms, 4 k-points) on 16 vCPUs (AMD EPYC), summing to 41 min.", "Together these used 84 vCPU-hours.", "These runs were for 5 cuts of its faces together."]}}